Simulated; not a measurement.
{"formula": "Cu3GaAl2Se6", "space_group": "C2", "property": "point defect", "of": {"defect": "N on Se's site", "site": ["Se", "4c", 0.0834, 0.3765, 0.6662]}, "method": {"name": "HSE06 supercell at one k-point, with the atoms held where r²SCAN left them after a search in PBEsol, and corrected for its size", "program": "VASP 6.6.1, with our DFT code for the band gap and the permittivities, and pydefect 0.10.1 for the correction", "known_error": "Only two deep acceptors' levels were checked, which were 0.06 and 0.13 eV deeper than measured."}, "notes": ["Only the nearest neighbours are listed, so longer bonds may be left out.", "The remaining notes are on the crystal's structure and ground state.", "r²SCAN puts Cu's and Ag's filled d levels too high, so such a compound's gap is typically 0.6 to 1.1 eV too narrow, and can close."], "caution": "Some of these results are doubtful; see the notes after them.", "structure": {"cell": {"a": 7.919, "b": 11.061, "c": 12.521, "beta": 108.43}, "sites": [["Cu", "2a", 0, 0, 0], ["Cu", "2b", 0, 0.2517, 0.5], ["Cu", "4c", 0.1665, 0.5008, 0.3336], ["Cu", "4c", 0.1666, 0.75, 0.8328], ["Ga", "4c", 0.1668, 0.2505, 0.8337], ["Al", "2a", 0, 0.5005, 0], ["Al", "2b", 0, 0.7507, 0.5], ["Al", "4c", 0.1669, 1.0006, 0.3334], ["Se", "4c", 0.0822, 0.6245, 0.1665], ["Se", "4c", 0.0814, 0.8758, 0.6656], ["Se", "4c", 0.0834, 0.3765, 0.6662], ["Se", "4c", 0.0845, 0.1244, 0.1669], ["Se", "4c", 0.25, 0.3762, 0.0013], ["Se", "4c", 0.2495, 0.626, 0.5011]], "relaxed_in": "r²SCAN", "starting_structure": "a guess, made by putting other elements into another crystal's structure, and relaxing or resizing it with learned potentials"}, "values": {"host_band_gap_eV": 1.91, "stable_charges": [0, -1], "transition_levels": [{"charges": "0/-1", "above_valence_band_eV": null, "below_conduction_band_eV": null}]}, "ground_state": {"method": "r²SCAN", "program": "our DFT code", "energy_above_hull_meV_per_atom": 1, "magnetic_order": "none"}, "notes_on_the_results": {"notes": ["Charges from +1 to −1 were calculated, in a supercell of 72 atoms whose images lie 11.1 Å apart. There, at one mean-value k-point, away from Γ, VASP relaxed eight defect structures with PBEsol, and then, with r²SCAN, the best at each charge that the defect held. A relaxation stops, often at its first step in the second functional, once it is predicted to gain under 4 meV more in the first or 8 meV in the second, and that gain is counted. One that runs out of steps may have up to 50 meV left. The size correction (after Kumagai and Oba) uses a static permittivity of 9.6 to 10.1 by axis. Of three sites it is on the one that is lowest at a charge of −1, by 0.00 and 0.02 eV in PBEsol. Its other charges were started only there, and on another site its levels may differ. Of the six sites that Se has, only three were calculated.", "VASP then ran HSE06 on two of the defect's structures and on the perfect cell, with the atoms held. Those are the states that were stable in r²SCAN or might become so, and the hybrid hasn't tested any other charge. The valence-band top is the perfect cell's highest level, moved by r²SCAN's step from its k-point to the true top, and the gap of 1.9 eV is HSE06's by our DFT code.", "A carrier that is widely spread in r²SCAN isn't shown to be localised in the hybrid. In so small a cell its exchange with itself and the size correction then make its level too deep, so that isn't settled. In our tests such acceptors came out 0.15 to 0.35 eV deeper than measured.", "As the Fermi level rises through the gap, the defect's charge goes from 0 to −1. (0/−1) isn't settled, and came out 0.17 eV above the valence-band top and 1.74 eV below the conduction-band bottom. No positive state was found to be stable in the gap.", "Counting from the valence-band top, the study from r²SCAN's energies, in the same gap, has (0/−1) shallow, about 0.084 eV from the valence-band top by a hydrogen-like model.", "At a charge of −1, it has 1 Al at 1.83 Å, 1 Ga at 1.91 Å and 2 Cu at 1.97 Å, where Se had 2 Cu at 2.41 Å, 1 Al at 2.41 Å and 1 Ga at 2.43 Å, and lies 0.3 Å off the site. At a charge of 0, with one unpaired electron and 55% of the atoms' spin on two Cu and one N, it has 1 Al at 1.83 Å, 1 Ga at 1.91 Å and 2 Cu at 1.97 Å, where Se had 2 Cu at 2.41 Å, 1 Al at 2.41 Å and 1 Ga at 2.43 Å, and lies 0.3 Å off the site."]}, "run_times": {"this_property": ["Our DFT code, r²SCAN single point (24 atoms, 24 k-points): 23 s on 4 vCPUs (AMD EPYC).", "Our DFT code, HSE06 single point with band energies (24 atoms, 45 k-points, bands at 1 k-point): 8.0 min on 32 vCPUs (AMD EPYC).", "Our DFT code, r²SCAN single point with band energies (24 atoms, 45 k-points, bands at 4 k-points): 18 s on 16 vCPUs (AMD EPYC).", "Our DFT code, r²SCAN DFPT Γ-point phonons, permittivity and Born charges with their ground state (24 atoms, 45 k-points, 192-point k-mesh for the density and further k-points of its own for the field's response): 12 min on 16 vCPUs (AMD EPYC).", "pydefect, finite-size charge corrections, 8 runs: 3 to 4 s each on 4 vCPUs, summing to 26 s.", "Its runs, timed or not, include those on the perfect crystal, and the semilocal search for the defect's structures."]}}